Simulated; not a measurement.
{"formula": "HgN2F2", "space_group": "C2/m", "property": "refractive index and optical absorption", "method": {"name": "r²SCAN+rVV10 by independent particles, moved to HSE06's gap, without excitons, local fields, phonons or spin–orbit coupling", "program": "dft", "known_error": "In our tests on 54 crystals with direct gaps over 1.2 eV, it missed the refractive index measured below the gap by 3% on average, while Abbe numbers were about a quarter too high, and absorption near the edge was often only half the measured."}, "notes": ["Local fields would lower the index and the absorption most for light polarised perpendicular to its layers. In our tests on four layered semiconductors, that index less the one within the layers was 0.2 to 0.6 too high, so a large birefringence may be half the real one, and a small one many times too small or of the wrong sign. If p, d or f levels of Hg form a band edge, spin–orbit coupling mixes them, which can brighten a weak or forbidden transition, though not one that parity forbids, and can shrink the spread between polarisations.", "The onsets share the error of HSE06's gap. In our tests on 150 semiconductors to which it gave 1 to 4 eV, HSE06 missed the measured gap by 0.3 eV on average, and was up to about 1 eV too narrow in ionic ones.", "Coordinates of k are in the reciprocal axes of the conventional cell.", "The remaining notes are on the crystal's structure and ground state.", "The gap in r²SCAN+rVV10 is typically 20 to 30% too narrow, by our tests.", "With spin–orbit coupling a gap in r²SCAN+rVV10 is usually too narrow, so it needn't be nearer the real one than the gap without."], "caution": "Some of these results are doubtful; see the notes after them.", "values": {"refractive_index_at_long_wavelengths": 1.58, "electronic_permittivity": 2.51, "refractive_index_at_589_nm": 1.6, "refractive_index_at_589_nm_by_polarisation": {"at 44° from a": 1.57, "along b": 1.58, "at 37° from c": 1.66}, "birefringence_at_long_wavelengths": 0.088, "birefringence_at_589_nm": 0.09, "abbe_number": 42, "onset_of_direct_absorption_at_1_per_μm_eV": 4.52, "onset_above_band_gap_eV": 0.63, "onset_of_direct_absorption_at_10_per_μm_eV": 5.9, "direct_absorption_at_589_nm_per_μm": 0, "efficiency_of_an_ideal_solar_cell_0.5_μm_thick_by_direct_absorption_percent": 0.0}, "structure": {"cell": {"a": 6.349, "b": 3.65, "c": 7.223, "beta": 96.71}, "sites": [["Hg", "2a", 0, 0, 0], ["N", "4i", 0.0295, 0, 0.4319], ["F", "4i", 0.3169, 0, 0.8671]], "relaxed_in": "r²SCAN+rVV10", "starting_structure": "a calculated one from the Alexandria database"}, "ground_state": {"method": "r²SCAN+rVV10", "program": "dft", "energy_above_hull_meV_per_atom": 73, "magnetic_order": "none"}, "notes_on_the_results": {"notes": ["Every transition is moved up by 1.37 eV, which makes the least direct gap 3.88 eV, as in HSE06. That is also its band gap.", "The transition across r²SCAN+rVV10's least direct gap, at the zone-boundary point k = (0, 0, 0.5), is forbidden or nearly so: its Kane energy 2|p|²/m is under 0.01 eV. The first transition at that point whose mean Kane energy is 1 eV or more lies 2.21 eV higher.", "Direct absorption that is under 1 per μm, but can still matter in a thick piece, begins at the least direct gap of 3.88 eV.", "Some polarisation reaches 1 per μm at 4.27 eV, and at 5.48 eV all of them do, a spread of 1.21 eV. The first polarisation lies along a and the last nearly perpendicular to the ab plane, 84° apart.", "Up to 11 eV, the mean ε₂, smoothed by 0.1 eV, has peaks of 1.6 at 6.3 eV and 1.5 at 9.0 eV.", "Spin–orbit coupling, which is left out, narrows the least direct gap by 0.25 eV, and may move the onsets by as much."]}, "run_times": {"this_property": ["HSE06 single point with band energies (5 atoms, 144 k-points, bands at 3 k-points): 13 s on 16 vCPUs (Intel Xeon).", "r²SCAN+rVV10 single point with independent-particle optics (5 atoms, 192 k-points, 40 bands, k·p interpolation between the k-points): 48 s on 4 vCPUs (Intel Xeon).", "r²SCAN+rVV10 single point with independent-particle optics (5 atoms, 192 k-points, 1 k-point for the optics, 10 empty bands): 11 s on 4 vCPUs (Intel Xeon).", "Together these used 7.4 vCPU-minutes."]}}